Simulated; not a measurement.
{"formula": "Tm", "space_group": "P6_3/mmc", "property": "sound speeds, the Debye temperature, and rough estimates of the thermal conductivity", "method": {"name": "Christoffel's equation for sound, starting from the crystal as relaxed in revPBE+D3", "program": "dft", "run_in": "revPBE+D3", "by_quantity": ["Debye temperature, longitudinal speed of sound, transverse speed of sound: revPBE+D3, from the elastic constants"], "in_general": "The elastic constants, from strained cells in the ground state's own method, give the speeds and the Debye temperature. Cahill's model gives the conductivity of a glass, and Slack's formula a rough one for the crystal, with no scattering calculated and the anharmonicity guessed from Poisson's ratio. In our test on 51 measured crystals, with r²SCAN's elastic constants, Slack's was typically off by a factor of 2.6, either way. The ground state's own program gives the stresses. Our own scripts fit the elastic constants to them, and apply the published formulas.", "caveats": ["Our PAW files hold the 4f electrons of Tm in the core, as those of a trivalent ion, so its 4f moments and levels are left out unless a method treats that shell by name."]}, "structure": {"cell": {"a": 3.513, "c": 5.456}, "sites": [["Tm", "2c", "1/3", "2/3", 0.25]], "relaxed_in": "revPBE+D3", "starting_structure": "a measured one from the Crystallography Open Database"}, "values": {"longitudinal_sound_speed_of_a_polycrystal_in_km/s": 3.08, "shear_sound_speed_of_a_polycrystal_in_km/s": 1.86, "Debye_mean_of_the_sound_speeds_in_km/s": 2.06, "highest_sound_speed_in_any_direction_in_km/s": 3.18, "lowest_sound_speed_in_any_direction_in_km/s": 1.83, "acoustic_impedance_of_a_polycrystal_in_MRayl": 29.7, "Debye_temperature_from_the_elastic_constants_in_K": 199, "least_lattice_thermal_conductivity_at_300_K_by_Cahill's_model_in_W/(m_K)": 0.39, "lattice_thermal_conductivity_at_300_K_by_Slack's_formula_in_W/(m_K)": null}, "notes_on_the_results": {"notes": ["Sound, from the elastic constants by the DFT code's revPBE+D3: in a polycrystal 3.08 km/s lengthwise and 1.86 in shear, from a bulk modulus of 47.0 GPa, a shear modulus of 33.3 GPa and a density of 9.62 g/cm³. Its acoustic impedance is 29.7 MRayl.", "The three waves' speeds in km/s are 3.09, 1.84 and 1.83 along a; 3.18, 1.83 and 1.83 along c. Over all directions they range from 1.83 to 3.18.", "Debye temperature: 199 K, from a mean speed of 2.06 km/s, which is over the single crystal's directions and weights the slowest waves most.", "Cahill's model gives 0.39 W/(m K) at 300 K for the conductivity that its lattice would have as a glass, which is roughly the least that it could have.", "In revPBE+D3 it is a metal, whose electrons carry and scatter heat, so Slack's estimate is left out."]}, "run_times": {"this_calculation": ["revPBE+D3 relaxation in a fixed cell for the elastic constants, 2 runs (2 atoms, 7,935 k-points, 1 step): 4 s each on 4 vCPUs (AMD EPYC).", "revPBE+D3 relaxation in a fixed cell for the elastic constants, 2 runs (2 atoms, 7,935 k-points, 3 steps): 12 to 23 s each on 16 vCPUs.", "Together these used 9.9 vCPU-minutes."]}}